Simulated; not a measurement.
{"formula": "La4GeSbS2", "space_group": "P2/m", "property": "Mössbauer parameters", "of": {"nucleus": "121Sb"}, "method": {"name": "r²SCAN+rVV10", "program": "dft", "known_error": "In our tests its isomer shifts missed 16 measured ones by 0.5 mm/s on average, and its quadrupole couplings missed 83 measured ones of various elements, three of them Sb's, by 10% in the median."}, "notes": ["The parameters are for atoms at rest. Velocities are for the γ ray of 37.13 keV. The coupling is eQVzz, for the ground level's tabulated quadrupole moment Q of −543 mb (Stone, IAEA, INDC(NDS)-0833, 2021).", "The isomer shift is against InSb, from the density at the nucleus by a straight line that is fitted to the measured shifts of 16 sites. In our tests that line put InSb itself at +0.47 mm/s, and not at zero. How well it ranks similar crystals hasn't been tested.", "Spin–orbit coupling is left out, which can move the gradients at and beside Sb. In our tests it moved some heavy elements' by next to nothing, and Bi's in Bi₂Se₃ by over half."], "structure": {"cell": {"a": 7.451, "b": 4.368, "c": 7.599, "beta": 109.75}, "sites": [["La", "2m", 0.2604, 0, 0.7632], ["La", "2n", 0.2548, 0.5, 0.2432], ["Ge", "1a", 0, 0, 0], ["Sb", "1f", 0, 0.5, 0.5], ["S", "1e", 0.5, 0.5, 0], ["S", "1g", 0.5, 0, 0.5]], "relaxed_in": "r²SCAN+rVV10", "starting_structure": "a calculated one from the Alexandria database"}, "values": {"sites": {"Sb": {"isomer_shift_mm_per_s": 1.1, "quadrupole_coupling_mm_per_s": -1.05, "Vzz_1e21_V_per_m2": 2.39, "asymmetry": 0.8, "Vzz_axis": "at 52° to its shortest bond (to La)"}}}, "ground_state": {"method": "r²SCAN+rVV10", "program": "dft", "energy_above_hull_meV_per_atom": 51, "magnetic_order": "none"}, "notes_on_the_results": {"notes": ["By Löwdin's projections, Sb's valence shell holds 1.49 s and 3.84 p electrons, of which the p orbital along the axis of Vzz holds 1.29 electrons, and the two across it 1.27 each on average. These counts move charge from anions to cations, so they compare only between sites with like neighbours, and to about 0.03 electron. In our tests an imbalance of under 0.2 electron followed the gradient poorly. In a few test crystals an s electron was worth about −19 mm/s of shift, and a p electron +1."]}, "run_times": {"this_property": ["r²SCAN+rVV10 single point with electric field gradients, 2 runs (8 atoms): 19 s (864 k-points) and 35 s (1,760 k-points) on 16 vCPUs (AMD EPYC).", "r²SCAN+rVV10 single point (8 atoms, 384 k-points): 9 s on 16 vCPUs (AMD EPYC).", "Together these used 17 vCPU-minutes."]}}